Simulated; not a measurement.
{"formula": "Sc4CuC2Bi", "space_group": "P-6m2", "property": "optical response and colour of a metal", "method": {"name": "r²SCAN", "program": "dft", "known_error": "In our tests on 21 metals, its reflectance near 633 nm missed the measured one by 4 percentage points in the median, but by 19 to 28 in copper, TiN and AuAl₂, and in an earlier test by 38 in VN."}, "notes": ["The spectrum is that of independent particles, without local fields or spin–orbit coupling. The free electrons' damping isn't calculated, but taken as 0.1 eV. The transitions between bands are smeared by 0.1 eV, and their lifetimes, which would smooth peaks and dips, are left out.", "A reflectance is a flat surface's at normal incidence, and the colour is that of its mirror reflection in daylight. They and ε are means over polarisations. The film is free-standing and has that mean ε, and the sunlight is AM1.5G. The sphere is far smaller than the wavelength, and a value for a range is a mean over photon energy.", "These are the figures of the magnetic order that is given, and can change much with that order. The plasma energy and colour can be far off if the moments are false.", "The lowest plasmon is taken as the first energy at which ε₁ rises through zero with an ε₂ under 2, or under 5 if that zero is sharp. The strongest peak of energy loss can lie far higher. Over 8 eV ε₁ often grazes zero, so the plasmon can be many eV wide, and another zero could have counted. Its energy hasn't been tested against measurement."], "caution": "The crystal's structure or ground state is in some doubt; see the notes after the results.", "values": {"unscreened_plasma_energy_of_free_electrons_eV": 3.99, "least_unscreened_plasma_energy_over_polarisations_eV": 0.88, "polarisation_of_plasmon_and_onset": "across c", "lowest_plasmon_eV": 13.17, "interband_onset_eV": null, "reflectance_percent": {"450 nm": 48, "550 nm": 48, "633 nm": 46, "650 nm": 44}, "permittivity_at_633_nm": {"ε1": 7.3, "ε2": 15}, "interband_ε2": {"0.5 eV": 36, "0.75 eV": 25, "1 eV": 18, "1.25 eV": 18, "1.5 eV": 9.7, "2 eV": 15, "3 eV": 13, "5 eV": 6.2}, "colour_CIELAB": {"L*": 75, "a*": -1, "b*": 0, "C*": 1}, "sunlight_absorbed_by_an_opaque_piece_percent": 49, "daylight_through_a_10_nm_film_percent": 28, "width_of_hyperbolic_range_eV": 0.01, "absorption_of_a_small_sphere_in_water_um2_per_um3": {"400 to 700 nm": 15, "700 to 1350 nm": 7.4}, "mean_interband_ε2_from_800_to_2500_nm": 20}, "structure": {"cell": {"a": 3.412, "c": 13.775}, "sites": [["Sc", "2g", 0, 0, 0.3162], ["Sc", "2h", "1/3", "2/3", 0.1426], ["Cu", "1a", 0, 0, 0], ["C", "2i", "2/3", "1/3", 0.2347], ["Bi", "1d", "1/3", "2/3", 0.5]], "relaxed_in": "r²SCAN", "starting_structure": "a calculated one from the Open Quantum Materials Database"}, "ground_state": {"method": "r²SCAN", "program": "dft", "energy_above_hull_meV_per_atom": 85, "magnetic_order": "ferromagnetic", "kind_of_order_is_decided_in_this_method": false}, "notes_on_the_results": {"notes": ["The free electrons' plasma energy is 3.99 eV (4.9 across c and 0.9 along c). The plasmon is given for light polarised across c, where the crystal conducts best. That polarisation's ε₁ first rises through zero at 1.53 eV, but with an ε₂ of 12 that is too damped to count as a plasmon. The lowest zero that is sharp, or has little loss, is the plasmon at 13.17 eV.", "Up to 8 eV, the mean ε₂ of the transitions between bands has local peaks of 37 at 0.4 eV and 17 at 2.4 eV. For light polarised across c, the ε₂ of the transitions between bands is already over 1 at 0.3 eV, the lowest energy that is looked at, so no onset is given. A clear window, in which it stays under 1 just above the plasmon, is looked for only where the plasmon lies under 5 eV.", "At 633 nm, depending on the polarisation, it reflects 49% across c and 40% along c, a contrast of 9 points.", "Between 0.5 and 5 eV, a small sphere of it in water absorbs with its most prominent peak at 1.46 eV, where its cross-section for each volume is 12 μm² per μm³ and ε is −3.2 + 11i for the polarisation that absorbs most. By 5 eV that cross-section has risen further, to 85. The sphere's plasmon needs ε₁ near −3.5 and a small ε₂.", "From 2.48 eV to 3.72 eV, ε₁ is negative for one polarisation and positive for another, and that is the widest of several such stretches. But to count as hyperbolic it has to be larger in size than ε₂ in both, and no such range is 0.05 eV wide. Within that stretch it comes nearest at 2.92 eV, where ε is −1.8 + 12i across c and 4.1 + 19i along c.", "The remaining notes are on the crystal's structure and ground state.", "The magnetic order is undecided, since a rougher run with opposed spins, which are slight within the atomic spheres, ended near or below parallel spins and wasn't followed up. DFT often gives a metal weak moments that the real one lacks, so this one's may not be real."]}, "run_times": {"this_property": ["r²SCAN single point with independent-particle optics (8 atoms, 900 k-points, 107 bands, k·p interpolation between the k-points, spin-polarised): 4.1 min on 4 vCPUs (AMD EPYC)."]}}